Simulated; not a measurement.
{"material": "amorphous SiO₂/largely crystalline HfO₂ with an oxide layer of 75% Eu and 25% Pr", "family": "dipole layers between amorphous silica and largely crystalline hafnia", "design": {"dopant": "Eu", "codopant": "Pr", "share": 25}, "added_cations_1e14_per_cm2": {"Eu": 5.44, "Pr": 1.81}, "method": "Learned potentials made this structure. NEP89 quenched the two films, and PET-MAD relaxed them, and then, with every mass set to 25 u, melted the middle of the stack at 5000 K, held it at 3200 K for 4.5 ps, cooled it to 1400 K in 9 ps and then to 100 K, and relaxed it. r²SCAN in VASP at 420 eV (PAW, Γ point, dipole correction) then relaxed it for up to 12 steps, towards 0.12 eV/Å. Atoms tagged 0 stayed where the potentials put them, and those tagged 2 moved as one body. A threshold shift is the vacuum step of a blank, which is the same stack with a layer of HfO₂, less this stack's. The learned potential is poor for open 4f shells, so it melted Y in place of Eu, and only the DFT relaxation tells the two apart. There Eu is trivalent, with its 4f electrons held in the core, so their levels are left out of the gap. The learned potential is poor for open 4f shells, so it melted La in place of Pr, and only the DFT relaxation tells the two apart. There Pr is trivalent, with its 4f electrons held in the core, so their levels are left out of the gap. Our DFT code has no PAW file of Eu, Gd or Yb with 4f in the core, so VASP calculated these cells. The undoped ones are our DFT code's.", "check_against_measurements": "This method missed its check: for six elements, differences between mean shifts were 0.32 V off, where 0.25 was allowed and predicting no change gives 0.44. That supports a large change's direction, and not its size. The other quantities are unchecked. No measured shift was compared for Eu. No measured shift was compared for Pr.", "limits": "There is no silicon channel, gate metal or fixed charge, and the layer was put at the interface by hand. The potentials have no explicit long-range electrostatics. PET-MAD's energies favour large dipoles more than r²SCAN's do, so it probably exaggerates differences between layers. The slab's free faces can set its gap. The melt's height is fixed by an assumed volume for each oxide, which the added thickness mostly repeats.", "note": "This is one small glass. Its step scatters from glass to glass by 0.6 to 1.2 V, depending on the layer, so only the mean of many is a prediction. A state's shares are of its weight inside VASP's PAW spheres, and another division would give other shares.", "caution": "Some of these results are doubtful; see the notes after them.", "zero_of_the_shifts": "The blank only adds HfO₂ to HfO₂, which should shift nothing, yet its vacuum step lies 0.26 ± 0.05 V from that of the stack with no layer, for an unknown cause. So the zero of these shifts is unsure by about that much, and those from the blank were mostly more negative than the measured ones.", "threshold_shift_of_all_cells_V": {"mean": -0.383, "standard_error": 0.066, "cells": 128, "mean_from_the_stack_with_no_layer": -0.118}, "r2SCAN": {"vacuum_step_hafnia_less_silica_eV": -0.597, "slab_gap_eV": 4.362, "highest_filled_state_shares": {"O": 0.9, "Si": 0.0, "Hf": 0.08, "Eu": 0.01, "Pr": 0.0}, "lowest_empty_state_shares": {"O": 0.15, "Si": 0.0, "Hf": 0.83, "Eu": 0.01, "Pr": 0.01}, "threshold_shift_V": -1.043, "largest_force_left_eV_per_angstrom": 0.971, "dopants": {"Eu": {"effective_coordination_number": 5.47, "oxygen_bond_angstrom": 2.317, "share_of_its_oxygens_on_Si": 0.67, "share_of_its_oxygens_on_Hf": 0.37}, "Pr": {"effective_coordination_number": 4.33, "oxygen_bond_angstrom": 2.363, "share_of_its_oxygens_on_Si": 0.3, "share_of_its_oxygens_on_Hf": 0.7}}, "Si_O_Si_bridges": 39, "oxygens_on_one_Si": 18, "O_O_bonds": 0}, "HSE06_on_that_structure": {"slab_gap_eV": 5.379}, "structure_from_the_learned_potentials": {"cell_angstrom": [10.5, 10.5, 29.0], "elements": "O O Si O Si O Si O O O O Si O Si O O Si O O O O O O Si O O O O Si O O O Si Si Si O O Si O O Si O Si O O Si Si O O Si O Si Si O Si Si O O O O O O O O O O O Si O O Si Si O O Hf Hf O O O Hf Hf O O O O Hf Hf O Hf O Hf Hf O O O O O O O Hf Hf O O O O O O O O O Hf Hf O O O Hf Hf O O Hf O Hf O O O O Hf O Hf Hf O Hf Hf O O O O O Hf O Hf O O O O O O Eu O Eu O Pr Eu O O O Eu O Eu O O Eu Pr O", "tags": "00001100111011010101000000110000100001011011001110101111010001100100101011122122111212212221211121221111211112211212122221222111222112221212122111111111111111111111", "positions_angstrom": [[2.664, 7.051, 7.325], [5.564, 3.476, 7.797], [6.219, 0.589, 6.826], [2.446, 10.055, 8.736], [4.213, 4.017, 11.582], [7.638, 9.532, 9.899], [6.163, 3.412, 6.296], [1.375, 8.033, 5.292], [2.002, 8.191, 13.9], [6.497, 6.638, 9.887], [8.493, 4.95, 11.903], [8.824, 4.387, 7.114], [4.754, 5.578, 11.69], [7.66, 6.401, 15.289], [7.292, 1.156, 7.939], [0.404, 5.209, 10.883], [5.41, 6.345, 5.803], [3.984, 7.123, 9.706], [6.736, 7.254, 5.493], [0.748, 9.033, 10.352], [0.376, 8.959, 7.544], [8.032, 5.595, 7.794], [9.531, 3.603, 8.354], [0.558, 3.048, 8.376], [3.46, 4.846, 8.375], [6.916, 9.828, 6.092], [4.742, 3.441, 12.956], [7.692, 1.444, 10.6], [0.179, 8.973, 5.945], [4.008, 6.889, 5.108], [3.392, 2.081, 8.397], [5.607, 4.732, 5.479], [1.086, 3.788, 11.2], [7.649, 8.38, 6.284], [3.836, 6.4, 8.252], [9.908, 4.815, 5.973], [5.872, 1.86, 5.829], [0.176, 1.499, 13.052], [5.21, 6.528, 7.401], [9.964, 7.164, 12.37], [2.821, 3.62, 15.481], [7.77, 8.082, 7.894], [5.197, 6.93, 10.828], [9.007, 6.882, 9.996], [9.162, 8.438, 5.646], [3.307, 0.58, 7.774], [7.774, 6.797, 8.884], [4.472, 3.888, 15.751], [0.274, 3.011, 12.366], [0.934, 4.253, 5.868], [2.6, 4.075, 11.604], [4.21, 3.451, 8.66], [8.051, 0.461, 9.302], [5.667, 10.31, 15.59], [0.698, 9.782, 8.925], [7.748, 0.967, 12.185], [0.987, 2.714, 5.246], [4.694, 3.367, 10.204], [1.383, 4.032, 7.397], [1.86, 5.415, 5.235], [4.829, 0.07, 7.522], [1.098, 2.876, 9.862], [9.754, 0.194, 9.222], [2.594, 0.757, 6.319], [7.766, 3.491, 6.314], [9.409, 0.7, 12.324], [0.278, 0.039, 5.439], [2.464, 6.873, 5.705], [4.621, 7.655, 14.877], [0.528, 1.597, 7.628], [9.534, 5.988, 11.326], [1.073, 1.298, 6.098], [6.725, 5.363, 14.377], [2.832, 2.127, 14.88], [8.881, 5.24, 19.768], [2.533, 8.816, 23.471], [1.062, 8.819, 22.077], [1.419, 0.559, 12.841], [9.033, 8.827, 21.87], [2.535, 1.814, 23.47], [8.986, 9.056, 19.619], [10.127, 0.138, 20.268], [4.909, 8.887, 17.955], [1.387, 0.067, 23.891], [7.427, 7.9, 14.74], [2.534, 5.312, 23.468], [10.45, 3.565, 22.355], [1.791, 3.738, 16.712], [7.787, 5.318, 23.455], [3.832, 7.065, 23.841], [5.197, 7.067, 22.365], [4.156, 1.723, 19.658], [3.83, 0.065, 23.846], [5.143, 0.013, 20.287], [10.092, 5.311, 18.151], [1.27, 7.162, 16.328], [9.034, 1.817, 21.873], [10.174, 2.188, 18.027], [1.065, 5.315, 22.072], [5.194, 0.066, 22.368], [3.793, 5.126, 19.766], [5.188, 8.038, 11.981], [2.75, 3.222, 19.375], [10.298, 3.589, 20.262], [3.779, 8.82, 21.885], [7.788, 0.47, 19.187], [10.15, 8.776, 18.128], [5.079, 3.581, 20.255], [7.823, 3.156, 16.006], [6.309, 8.818, 22.072], [5.198, 3.566, 22.364], [1.038, 3.811, 18.515], [1.942, 5.599, 19.159], [6.311, 1.815, 22.078], [10.051, 7.122, 20.168], [10.452, 7.067, 22.354], [6.482, 10.388, 17.586], [9.084, 7.07, 23.823], [6.641, 0.064, 23.89], [7.786, 8.818, 23.457], [9.037, 5.318, 21.87], [5.9, 9.024, 13.96], [1.387, 3.567, 23.892], [9.082, 0.069, 23.833], [3.783, 1.813, 21.884], [4.385, 10.326, 13.314], [3.721, 9.082, 19.683], [9.153, 5.783, 14.963], [7.788, 1.815, 23.461], [10.449, 0.069, 22.358], [3.831, 3.562, 23.84], [9.205, 1.828, 16.296], [9.043, 1.857, 19.755], [6.311, 5.318, 22.07], [6.642, 3.57, 23.886], [1.389, 7.064, 23.886], [7.346, 6.415, 19.687], [9.082, 3.568, 23.826], [0.738, 7.127, 18.276], [3.783, 5.312, 21.884], [6.086, 7.118, 18.386], [1.065, 1.818, 22.076], [6.643, 7.068, 23.884], [7.389, 8.685, 18.359], [7.872, 3.534, 19.151], [2.424, 4.914, 14.49], [4.903, 5.405, 18.138], [4.854, 1.678, 14.329], [2.433, 8.165, 18.483], [6.262, 3.778, 17.509], [10.065, 1.959, 14.501], [2.971, 8.747, 16.09], [9.21, 9.01, 11.286], [8.124, 0.301, 16.507], [7.272, 9.97, 12.619], [4.715, 7.105, 20.124], [0.733, 6.493, 14.384], [5.432, 1.691, 17.996], [4.591, 5.567, 14.166], [7.087, 6.149, 16.815], [7.17, 2.061, 13.202], [8.242, 3.928, 13.762], [2.705, 9.318, 12.108], [2.862, 0.307, 19.167]]}, "structure_after_r2SCAN": {"cell_angstrom": [10.5, 10.5, 29.0], "elements": "O O Si O Si O Si O O O O Si O Si O O Si O O O O O O Si O O O O Si O O O Si Si Si O O Si O O Si O Si O O Si Si O O Si O Si Si O Si Si O O O O O O O O O O O Si O O Si Si O O Hf Hf O O O Hf Hf O O O O Hf Hf O Hf O Hf Hf O O O O O O O Hf Hf O O O O O O O O O Hf Hf O O O Hf Hf O O Hf O Hf O O O O Hf O Hf Hf O Hf Hf O O O O O Hf O Hf O O O O O O Eu O Eu O Pr Eu O O O Eu O Eu O O Eu Pr O", "tags": "00001100111011010101000000110000100001011011001110101111010001100100101011122122111212212221211121221111211112211212122221222111222112221212122111111111111111111111", "positions_angstrom": [[2.664, 7.051, 7.325], [5.564, 3.476, 7.797], [6.219, 0.589, 6.826], [2.446, 10.055, 8.736], [4.292, 4.126, 11.501], [7.612, 9.58, 9.885], [6.163, 3.412, 6.296], [1.375, 8.033, 5.292], [2.36, 8.374, 13.465], [6.529, 6.648, 9.828], [8.56, 5.061, 11.853], [8.824, 4.387, 7.114], [4.795, 5.699, 11.548], [8.03, 6.64, 15.028], [7.292, 1.156, 7.939], [0.463, 5.254, 10.722], [5.41, 6.345, 5.803], [3.992, 7.233, 9.642], [6.736, 7.254, 5.493], [0.805, 9.082, 10.362], [0.376, 8.959, 7.544], [8.032, 5.595, 7.794], [9.531, 3.603, 8.354], [0.558, 3.048, 8.376], [3.46, 4.846, 8.375], [6.916, 9.828, 6.092], [4.964, 3.613, 12.818], [7.829, 1.566, 10.498], [0.179, 8.973, 5.945], [4.008, 6.889, 5.108], [3.392, 2.081, 8.397], [5.607, 4.732, 5.479], [1.162, 3.87, 11.125], [7.649, 8.38, 6.284], [3.836, 6.4, 8.252], [9.908, 4.815, 5.973], [5.872, 1.86, 5.829], [0.409, 1.613, 12.955], [5.21, 6.528, 7.401], [10.134, 7.212, 12.24], [3.052, 3.919, 15.118], [7.77, 8.082, 7.894], [5.242, 7.038, 10.712], [9.059, 6.934, 9.931], [9.162, 8.438, 5.646], [3.307, 0.58, 7.774], [7.818, 6.806, 8.867], [4.652, 4.168, 15.552], [0.39, 3.2, 12.387], [0.934, 4.253, 5.868], [2.686, 4.139, 11.467], [4.21, 3.451, 8.66], [8.077, 0.482, 9.276], [5.764, 10.482, 15.334], [0.695, 9.78, 8.923], [7.952, 1.202, 12.091], [0.987, 2.714, 5.246], [4.763, 3.37, 10.172], [1.383, 4.032, 7.397], [1.86, 5.415, 5.235], [4.829, 0.07, 7.522], [1.1, 2.859, 9.86], [9.763, 0.174, 9.195], [2.594, 0.757, 6.319], [7.766, 3.491, 6.314], [9.599, 0.89, 12.229], [0.278, 0.039, 5.439], [2.464, 6.873, 5.705], [4.902, 7.892, 14.733], [0.528, 1.597, 7.628], [9.623, 6.048, 11.236], [1.073, 1.298, 6.098], [7.09, 5.305, 14.638], [3.017, 2.372, 14.684], [9.254, 5.745, 19.339], [2.92, 9.324, 23.01], [1.449, 9.326, 21.616], [1.67, 0.787, 12.545], [9.42, 9.335, 21.409], [2.922, 2.322, 23.009], [9.41, 9.444, 19.225], [10.348, 0.608, 19.831], [5.227, 9.295, 17.592], [1.774, 0.575, 23.43], [7.579, 7.886, 14.094], [2.921, 5.82, 23.007], [10.837, 4.073, 21.894], [1.864, 4.287, 16.151], [8.174, 5.825, 22.994], [4.219, 7.572, 23.379], [5.584, 7.574, 21.904], [4.465, 2.208, 19.22], [4.217, 0.573, 23.384], [5.548, 0.516, 19.806], [10.447, 5.82, 17.741], [1.658, 7.556, 15.967], [9.42, 2.324, 21.412], [10.644, 2.592, 17.67], [1.452, 5.822, 21.611], [5.581, 0.574, 21.906], [4.166, 5.615, 19.301], [5.29, 8.169, 11.838], [3.164, 3.734, 18.722], [10.7, 4.113, 19.817], [4.166, 9.328, 21.423], [8.342, 1.321, 18.13], [10.431, 9.231, 17.62], [5.434, 4.056, 19.782], [8.208, 3.084, 15.887], [6.696, 9.325, 21.61], [5.585, 4.073, 21.903], [1.368, 4.301, 18.03], [2.329, 6.092, 18.684], [6.698, 2.322, 21.617], [10.495, 7.647, 19.745], [10.839, 7.574, 21.892], [6.719, 10.773, 17.185], [9.471, 7.577, 23.362], [7.028, 0.572, 23.428], [8.173, 9.325, 22.995], [9.424, 5.826, 21.408], [6.062, 9.24, 13.713], [1.774, 4.074, 23.43], [9.469, 0.577, 23.372], [4.17, 2.321, 21.423], [4.585, 10.526, 13.081], [4.071, 9.569, 19.286], [9.52, 6.039, 14.751], [8.175, 2.323, 22.999], [10.836, 0.577, 21.896], [4.218, 4.069, 23.379], [9.452, 1.646, 16.223], [9.476, 2.431, 19.317], [6.698, 5.825, 21.609], [7.029, 4.077, 23.424], [1.776, 7.571, 23.425], [7.798, 7.016, 19.371], [9.468, 4.076, 23.365], [1.114, 7.612, 17.852], [4.17, 5.82, 21.423], [6.477, 7.619, 18.075], [1.452, 2.325, 21.614], [7.03, 7.576, 23.423], [7.603, 9.354, 18.356], [8.246, 4.083, 18.834], [2.845, 5.155, 14.0], [5.309, 5.946, 17.717], [5.115, 1.906, 14.22], [2.735, 8.725, 18.101], [6.593, 4.132, 17.119], [10.407, 1.936, 14.466], [3.3, 9.157, 15.681], [9.225, 9.077, 11.356], [8.245, 0.194, 15.856], [7.437, 10.225, 12.525], [5.08, 7.583, 19.734], [1.116, 6.684, 14.079], [5.65, 2.071, 17.502], [5.027, 5.828, 13.949], [7.632, 6.852, 16.588], [7.396, 2.307, 13.09], [8.775, 3.969, 13.787], [2.93, 9.586, 11.733], [3.135, 0.789, 18.961]]}, "notes_on_the_results": {"known_limit": "Where our DFT code holds a lanthanide's 4f shell in the core, it uses pslibrary's PAW files with an added f projector. That projector was set by agreement with VASP, so a repeat in VASP isn't wholly independent. "}, "run_times": ["melt and quench of 2 cells with the learned potential PET-MAD, 64 runs (164 atoms): 2,054 to 5,279 s each on 4 vCPUs (AMD EPYC, Intel Xeon).", "r²SCAN relaxation in VASP, 128 runs (164 atoms): 1,186 to 5,922 s each on 16 vCPUs (AMD EPYC, Intel Xeon).", "HSE06 single point in VASP, 4 runs (164 atoms): 1,214 to 2,394 s each on 16 vCPUs (AMD EPYC)."]}